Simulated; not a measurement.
{"step": "CH2C(O)CHNCHO* → OCHNCHCO* + CH2*", "face": "Cu(111)", "about": "Part of a network of reactions for the thermal atomic layer deposition of Cu on itself. The slab was cut from the crystal at rev-vdW-DF2's lattice (a = 3.608 Å), and is 6.2 Å thick, with its lowest 50% of atoms held. In rev-vdW-DF2's tests of this slab with Cl, CO and an adatom, a finer k-mesh than the energies' moved an energy of adsorption by up to 0.02 eV (1.4%), a wider cell (where the site was the same) by 0.03 eV (2.2%), and more held layers by 0.04 eV (3.0%), where the percentages are of those energies' mean size.", "method": "Plane-wave PAW DFT in our DFT code. rev-vdW-DF2 made the structures and vibrations, from starts that learned potentials proposed, and r²SCAN+rVV10, optB88-vdW and RPBE are single points on those structures. optB88-vdW is close kin to rev-vdW-DF2, so their agreement shows little, and RPBE has no dispersion, so it binds large fragments too weakly. A star marks what is adsorbed. Each fragment is alone in its cell on a clean face, where a film that grows is crowded and rough. Energies are electronic, with no zero-point energy unless they say so. The slab is Cu64, with its lowest 32 atoms held, in a cell of 0.90 nm² by 22.5 Å, with a dipole correction. Its k-mesh is 2×2 shifted for structures and 4×4 shifted for energies, which are extrapolated from a Gaussian smearing of 0.2 eV. Each energy had a search for lower electronic states. rev-vdW-DF2's also tested for a magnet, and the other methods have spin only where it found one. Wavenumbers are with the slab held still, so by the reduced mass the stretch of a bond to one of its atoms is too low, by up to about half where that atom is much the lighter. Reactants and products are each at their lowest found, and apart, from runs that aren't among those timed here. Atoms count as bonded within 1.22 times the sum of their covalent radii plus 0.1 Å, and hollows of different stacking aren't told apart.", "search": "The learned potential PET-MAD began 18 scans and 40 guesses with the bonds half made, and refined the lowest, which it also tried at 24 other places. Another learned potential climbed from 32 copies of the lowest tops. DFT tried 2 of the lowest paths, and a lower one may exist. Moves between sites and conformers are taken to be faster than the step. One calculator jumped between all these structures, which is the likely cause of any warning on its trajectory's energy.", "known_errors": ["Against 15 barriers of small molecules on Ru, Rh, Ir and NiAl, derived from measurements (three are those of functionals that match molecular beams, one of them RPBE), the mean absolute error was 0.41 eV (46% of the mean size) in rev-vdW-DF2, 0.50 (55%) in r²SCAN+rVV10, 0.35 (39%) in optB88-vdW and 0.16 (18%) in RPBE. On average rev-vdW-DF2 put the 7 from the gas 0.56 eV (77%) too low, the 5 splittings on the surface 0.29 eV (31%) too low and the 3 recombinations 0.28 eV (22%) too high. In rev-vdW-DF2, 29 differences between them of over 0.2 eV (0.87 on average) were 58% off, and 86% had the right sign. So rev-vdW-DF2 missed our pass mark (0.2 eV and 25%, with differences under 50% off and 85% right in sign). RPBE met it. Trends between faces are barely tested. No measured case had a halogen, a precursor or a large ligand, or was on Mo or a silicide.", "A random 162 steps were searched again on PET-MAD alone, about three times as hard and from another seed. In rev-vdW-DF2 its top was over 0.1 eV lower (about 14% of a typical barrier) in 24, and that much higher in 11. Only 10 of the lower ones were converged saddles that lead to the products, and those were at most 0.5 eV lower.", "As a test of the program alone, VASP made r²SCAN+rVV10 single points on the same structures for 1099 steps of smaller fragments without spin. Its barriers differed from our DFT code's by a mean 0.004 eV (0.6% of their mean size), and by at most 0.03."], "outcome": "The top is a saddle that was converged on DFT's forces, with a negative curvature along its mode. DFT relaxations from its two sides gave the structures before and after it. Those could stop at 0.05 eV/Å, so either may be a shelf and no true minimum.", "top_above_the_reactants_eV": {"rev-vdW-DF2": 1.38, "r²SCAN+rVV10": 1.39, "optB88-vdW": 1.42, "RPBE": 1.38, "range": "0.04 eV, 3% of their mean size (0.04 eV without RPBE)"}, "reaction_energy_eV": {"rev-vdW-DF2": 1.41, "r²SCAN+rVV10": 1.41, "optB88-vdW": 1.44, "RPBE": 1.31, "range": "0.13 eV, 9% of their mean size (0.03 eV without RPBE)", "signs": "agree"}, "rates": {"about": "By transition-state theory, at kT/h over the highest in free energy of the top and the two sides, with no tunnelling, diffusion or count of equivalent paths. Where two fragments meet, a constant is per site, and is to be multiplied by both coverages. The adsorbate's atoms vibrate harmonically on a rigid slab, with imaginary modes and those under 50 cm⁻¹ raised to that, which understates the entropy of what is loosely bound.", "°C": [200, 300, 400], "forward": {"rev-vdW-DF2_zero_point_change_to_the_top_eV": -0.12, "rev-vdW-DF2_prefactor_over_the_top_at_300_°C_per_s": "1.0e+13", "log10_rate_constant_per_s": {"rev-vdW-DF2": [-0.5, 2.0, 3.7], "r²SCAN+rVV10": [-0.6, 1.9, 3.6], "optB88-vdW": [-1.0, 1.6, 3.4], "RPBE": [-0.5, 1.9, 3.7], "range": [0.5, 0.4, 0.3], "range_without_RPBE": [0.5, 0.4, 0.3]}}, "backward": {"rev-vdW-DF2_zero_point_change_to_the_top_eV": 0.04, "rev-vdW-DF2_prefactor_over_the_top_at_300_°C_per_s": "1.4e+12", "log10_rate_constant_per_s": {"rev-vdW-DF2": [12.1, 12.1, 12.1], "r²SCAN+rVV10": [12.0, 12.0, 12.0], "optB88-vdW": [12.0, 12.0, 12.0], "RPBE": [11.0, 11.2, 11.3], "range": [1.1, 0.9, 0.8], "range_without_RPBE": [0.1, 0.1, 0.1]}}}, "in_rev-vdW-DF2": {"apart": {"CH2C(O)CHNCHO*": "C to 1 Cu (×2); O to 1 Cu (×2); N to 2 Cu", "CH2*": "C to 3 Cu", "OCHNCHCO*": "O to 1 Cu (×2); C to 2 Cu; N to 1 Cu"}, "along_the_path": {"before": {"eV_against_the_top_on_the_structures_mesh": -1.35, "parting_C1–C4_Å": 1.44, "bonded": "C to 1 Cu (×3); O to 1 Cu (×2); N to 1 Cu"}, "top": {"eV_against_the_top_on_the_structures_mesh": 0.0, "parting_C1–C4_Å": 2.4, "bonded": "C to 3 Cu; C to 2 Cu; O to 1 Cu (×2); N to 1 Cu"}, "after": {"eV_against_the_top_on_the_structures_mesh": 0.0, "parting_C1–C4_Å": 2.63, "bonded": "C to 3 Cu; C to 2 Cu; O to 1 Cu (×2); N to 1 Cu"}}, "at_the_top": {"bonds_to_the_slab_Å": {"C1–Cu(s)": [1.96, 2.11, 2.11], "C4–Cu(s)": [2.01, 2.32], "O5–Cu(s)": [2.08], "N8–Cu(s)": [1.97], "O11–Cu(s)": [2.03]}, "own_bonds_Å": {"C4–O5": 1.27, "C4–C6": 1.4, "C6–N8": 1.4, "N8–C9": 1.33, "C9–O11": 1.27}, "bader_charge_e": -1.43, "bader_charges_e": {"C1": -0.49, "C4": 0.58, "O5": -1.08, "C6": 0.32, "N8": -1.19, "C9": 1.32, "O11": -1.12}, "work_function_eV": {"clean": 5.02, "with_it": 4.62}, "d_band_centre_of_the_bonded_atoms_when_clean_eV": -2.44, "largest_move_of_a_slab_atom_Å": 0.14, "wavenumbers_cm-1": "58i 73 123 125 180 224 249 261 271 291 376 391 424 457 473 498 623 700 716 787 915 1073 1145 1236 1307 1308 1353 1449 1490 2911 2923 2959 3021", "structure_Å": "C1 0.00 0.00 1.47; H2 -0.86 0.02 2.17; H3 0.90 0.15 2.09; C4 0.18 -2.38 1.73; O5 -0.93 -2.93 2.03; C6 1.45 -2.62 2.26; H7 1.54 -3.32 3.10; N8 2.58 -1.90 1.84; C9 3.69 -1.87 2.57; H10 3.65 -2.24 3.61; O11 4.80 -1.44 2.14; Cu(s) -0.01 -1.33 0.03; Cu(s) -1.28 0.92 0.08; Cu(s) 1.22 0.97 0.05; Cu(s) 1.25 -3.57 0.05; Cu(s) -1.38 -3.55 0.10; Cu(s) 2.59 -1.28 -0.03; Cu(s) 5.10 -1.27 0.14"}}, "notes": ["In rev-vdW-DF2 the top lies below the reactants or the products, so the barrier is only the rise to the higher of those."], "run_times": ["a search for a fragment's poses with the learned potential PET-MAD (75 atoms): 547 s on 16 vCPUs (AMD EPYC).", "a search for a step's saddles with the learned potential PET-MAD (75 atoms): 693 s on 16 vCPUs (AMD EPYC).", "rev-vdW-DF2 search for a saddle and its ends in our DFT code, with the learned potential PET-MAD choosing the steps, 2 runs (75 atoms): 384 to 601 s each on 16 vCPUs (AMD EPYC, Intel Xeon).", "rev-vdW-DF2 relaxation of a slab in our DFT code (64 atoms): 33 s on 16 vCPUs (AMD EPYC).", "rev-vdW-DF2 single point on a slab in our DFT code, with a search for lower electronic states, 3 runs (64 to 75 atoms): 61 to 339 s each on 16 vCPUs (AMD EPYC, Intel Xeon).", "r²SCAN+rVV10 single point on a slab in our DFT code, with a search for lower electronic states, 2 runs (64 to 75 atoms): 156 to 402 s each on 16 vCPUs (AMD EPYC, Intel Xeon).", "optB88-vdW single point on a slab in our DFT code, with a search for lower electronic states, 2 runs (64 to 75 atoms): 51 to 123 s each on 16 vCPUs (AMD EPYC, Intel Xeon).", "RPBE single point on a slab in our DFT code, with a search for lower electronic states, 2 runs (64 to 75 atoms): 42 to 101 s each on 16 vCPUs (AMD EPYC, Intel Xeon).", "searches for saddles and their ends with a learned potential, and not DFT (75 atoms): 30 s on one shared H100.", "rev-vdW-DF2 force constants of an adsorbate by finite differences in our DFT code, 2 runs (75 atoms): 297 to 960 s each on 16 vCPUs (AMD EPYC, Intel Xeon)."]}